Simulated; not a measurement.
{"material": "AlN with Hf on 6.25% of the cation sites and compensating vacancies on 2.08% of the cation sites, as a (0001) film at +3% biaxial strain", "series": ["AlN with 3 Hf on cation sites and 1 cation vacancy, in a cell of 48 formula units, as a film: the strain changes", "AlN with 3 X on cation sites and 1 cation vacancy, in a cell of 48 formula units, as a film at +3% strain: the element X changes"], "method": "Plane-wave PAW DFT in our DFT code, with static nuclei, in a neutral periodic cell of 48 formula units, Al44Hf3N48. Structures were searched with the learned potential PET-MAD, which also proposed the steps, and relaxed on r²SCAN+rVV10's forces at the k-point (¼, ¼, ¼). Values in r²SCAN, PBEsol and LDA are each relaxed again in that functional, on its own lattice, and HSE06's are single points on the r²SCAN+rVV10 structures. Energies, gaps and charges are taken on four k-points that include Γ, after a search for lower electronic states, which also tries spin in the main method, and in the others if the gap is narrow. A gap is between the last filled and the first empty level there, a defect's included. The smooth cutoff is centred at 570 eV, or 510 eV in HSE06. The film is a bulk cell with no surfaces, whose plane is held at this strain from the same composition's stress-free wurtzite phase (positive is tensile). Its height is free. The cations are in one fixed quasi-random arrangement. Coordinations are Hoppe's effective ones, with their weighted bond lengths. The dopants' and vacancies' sites aren't searched again in the reversed state, so it can differ in energy. Uniform reversal is a climbing elastic band on which the columns of atoms along c are held in step. The atoms are otherwise free. A barrier is its top over the starting state. That top wasn't tested for a second unstable direction, so a lower way may lie beside it. The polarisation is half the charge that a reversal moves along c, by Berry phases. Those phases, and the images' and the reversed state's energies, are at (¼, ¼, ¼). The steepest slope is the field along c at which the band's own path would run downhill throughout. Nothing is relaxed in a field, so it only estimates the intrinsic coercive field. Real films switch by nuclei and moving walls, at lower fields. The free path holds no atoms, and its barrier depends on the cell's size. It was searched with PET-MAD, on which its way between the saddles rests. The other methods have only the saddle that is highest in the main one.", "known_errors": ["The checks against measurements give mean differences, for r²SCAN+rVV10 unless another method is named. Our marks were set beforehand. A value's is in brackets, and changes between compositions or stresses have to be within 50% of their size, with 80% going the right way.", "The polarisation, against the remanent one of AlScN, AlBN, AlYN, AlGdN, GaScN and ZnMgO films: 7% off on 15 values (mark 10%); the changes are 37% off; 6 of 6 go the right way. This met our marks.", "The steepest slope of a uniform reversal's energy against its polarisation, in stress-free cells, against alloy films' coercive fields: 4.0 times as large on 9 values (mark 50%). This missed our marks. In clamped AlScN it's 6 times. Films switch by nuclei and moving walls.", "That slope's relative changes, against those of coercive fields: the changes are 39% off; 12 of 14 go the right way. This met our marks.", "Barriers have no measured values. Other dopants weren't checked, nor the effects of vacancies.", "VASP's r²SCAN+rVV10 differs by 1% on 6 barriers (of 228 meV per formula unit on average).", "In undoped crystals, on 24 barriers (of 409 meV per formula unit on average), the differences from the RPA are 3% for r²SCAN+rVV10, 4% for r²SCAN, 8% for PBEsol, 4% for LDA and 2% for HSE06.", "The free path is searched twice, the second time harder, and the lower sound one is kept. ", "Our DFT code warns that the Berry phases' mesh is coarse, but 2×2×4 k-points changed 7 polarisations by 0.2% at most.", "Another quasi-random arrangement of the dopants changed 12 uniform barriers by 4% on average, and 19 meV per formula unit at most."], "starting_state": {"r²SCAN+rVV10": {"a_A": 3.233, "c_A": 4.881, "c_over_a": 1.51, "mean_u": 0.3955, "least_and_most_buckling_of_a_column_A": [0.06, 0.56], "volume_per_cation_site_A3": 22.09, "by_element": {"Al": {"coordination": 4.0, "bond_A": 1.918, "bader_charge_e": 2.5}, "Hf": {"coordination": 4.2, "bond_A": 2.071, "bader_charge_e": 2.36}, "N": {"coordination": 3.9, "bond_A": 1.925, "bader_charge_e": -2.44}}, "mean_stress_in_the_plane_GPa": 11.4}, "gap_eV": {"r²SCAN+rVV10": 3.06, "HSE06": 3.78}}, "uniform_reversal": {"by the layered hexagonal structure": {"motion": "Each buckled layer flattens, and buckles the other way.", "barrier_meV_per_formula_unit": {"r²SCAN+rVV10": 163.1, "r²SCAN": 171.6, "PBEsol": 133.8, "LDA": 132.4, "HSE06": 164.3}, "polarisation_uC_per_cm2": {"r²SCAN+rVV10": 113.2, "r²SCAN": 113.6, "PBEsol": 111.0, "LDA": 112.4}, "steepest_slope_as_a_field_there_and_back_MV_per_cm": {"r²SCAN+rVV10": [16.9, 17.1], "r²SCAN": [17.6, 17.7], "PBEsol": [14.0, 14.1], "LDA": [14.1, 14.2]}, "reversed_state's_energy_meV_per_formula_unit": {"r²SCAN+rVV10": 1.3, "r²SCAN": 1.3, "PBEsol": 1.2, "LDA": 1.2}, "r²SCAN+rVV10": {"anions'_mean_travel_against_the_cations_A": 1.027, "effective_charge_of_an_anion_over_that_travel_e": -3.04, "images": {"charge_switched_uC_per_cm2": [0.0, 7.8, 18.5, 33.5, 53.7, 81.6, 114.0, 146.7, 173.3, 193.0, 207.9, 218.7, 226.5], "energy_meV_per_formula_unit": [0.0, 8.3, 30.9, 65.8, 107.4, 147.0, 163.1, 146.4, 108.1, 67.8, 32.7, 9.9, 1.3], "largest_force_left_eV_per_A": 0.07}}, "top": {"r²SCAN+rVV10": {"a_A": 3.233, "c_A": 4.322, "c_over_a": 1.337, "mean_u": 0.5004, "least_and_most_buckling_of_a_column_A": [0.0, 0.0], "volume_per_cation_site_A3": 19.56, "by_element": {"Al": {"coordination": 4.1, "bond_A": 1.897, "bader_charge_e": 2.52}, "Hf": {"coordination": 4.7, "bond_A": 2.043, "bader_charge_e": 2.34}, "N": {"coordination": 4.0, "bond_A": 1.904, "bader_charge_e": -2.46}}, "mean_stress_in_the_plane_GPa": -11.6}, "gap_eV": {"r²SCAN+rVV10": 3.27, "HSE06": 4.05}}}}, "lowest_free_path_found": {"search": "PET-MAD relaxed 10 paths, towards 1 reversed state. The one that was kept, by its r²SCAN+rVV10 top, began as the route by the layered hexagonal structure, taken by single columns. It has 18 high summits in PET-MAD, of which r²SCAN+rVV10 refined 1.", "barrier_meV_per_formula_unit": {"r²SCAN+rVV10": 66.3, "r²SCAN": 64.4, "PBEsol": 63.6, "LDA": 65.7, "HSE06": 64.3}, "r²SCAN+rVV10": {"barrier_eV_per_cell": 3.18, "barrier_over_the_lowest_uniform_one": 0.41, "columns_at_the_top": {"under a fifth of the way": 10, "on their way": 2, "over four fifths of the way": 12}}, "top": {"r²SCAN+rVV10": {"a_A": 3.233, "c_A": 4.906, "c_over_a": 1.518, "mean_u": 0.51, "least_and_most_buckling_of_a_column_A": [-0.58, 0.58], "volume_per_cation_site_A3": 22.2, "by_element": {"Al": {"coordination": 3.9, "bond_A": 1.911, "bader_charge_e": 2.5}, "Hf": {"coordination": 4.3, "bond_A": 2.077, "bader_charge_e": 2.37}, "N": {"coordination": 3.8, "bond_A": 1.918, "bader_charge_e": -2.44}}, "mean_stress_in_the_plane_GPa": 9.8}, "gap_eV": {"r²SCAN+rVV10": 2.95, "HSE06": 3.71}}}, "changes": {"from": "AlN with Hf on 6.25% of the cation sites and compensating vacancies on 2.08% of the cation sites, as a (0001) film at 0% biaxial strain", "the barrier to uniform reversal by the layered hexagonal structure, in meV per formula unit": {"r²SCAN+rVV10": -189.7, "r²SCAN": -186.7, "PBEsol": -183.0, "LDA": -190.8, "HSE06": -186.7, "methods_agree_on_the_sign": "yes"}, "the barrier on the lowest free path found, in meV per formula unit": {"r²SCAN+rVV10": -14.3, "r²SCAN": -12.8, "PBEsol": -14.9, "LDA": -16.0, "HSE06": -13.4, "methods_agree_on_the_sign": "yes"}, "the polarisation that reverses by the layered hexagonal structure, in μC/cm²": {"r²SCAN+rVV10": -15.1, "r²SCAN": -14.6, "PBEsol": -16.1, "LDA": -16.7, "methods_agree_on_the_sign": "yes"}}, "r²SCAN+rVV10_structure_at_the_top_by_the_layered_hexagonal_structure": {"cell_A": [[9.698, 0.0, 0.0], [0.0, 11.198, 0.0], [0.0, 0.0, 8.643]], "fractional_positions": {"Al": "0.9979 0.0012 0.9730; 0.1650 0.2531 0.9756; 0.0019 0.1667 0.2226; 0.1646 0.4188 0.2228; 0.9963 0.0001 0.4732; 0.1653 0.2550 0.4708; 0.0032 0.1674 0.7236; 0.1624 0.4190 0.7236; 0.9986 0.5008 0.9747; 0.1638 0.7468 0.9732; 0.9984 0.6676 0.2225; 0.1619 0.9136 0.2132; 0.9980 0.5005 0.4718; 0.1617 0.7452 0.4734; 0.9995 0.6652 0.7241; 0.1611 0.9140 0.7334; 0.3323 0.9988 0.9736; 0.5028 0.2480 0.9832; 0.3309 0.1691 0.2134; 0.5015 0.4165 0.2226; 0.5034 0.2505 0.4622; 0.3300 0.1669 0.7337; 0.3303 0.5036 0.9833; 0.5038 0.7454 0.9427; 0.3323 0.6716 0.2233; 0.5017 0.9164 0.2106; 0.3305 0.5040 0.4632; 0.5070 0.7444 0.5073; 0.3261 0.6717 0.7240; 0.5023 0.9183 0.7349; 0.6697 0.0000 0.9727; 0.8350 0.2495 0.9739; 0.6700 0.1650 0.2223; 0.8343 0.4131 0.2229; 0.6710 0.9988 0.4732; 0.8351 0.2488 0.4723; 0.6707 0.1635 0.7236; 0.8399 0.4117 0.7234; 0.6732 0.5044 0.9518; 0.8288 0.7485 0.9414; 0.8361 0.9174 0.2220; 0.6737 0.5038 0.4945; 0.8292 0.7486 0.5053; 0.8364 0.9194 0.7241", "Hf": "0.3335 0.9980 0.4734; 0.4957 0.4150 0.7235; 0.6673 0.6685 0.2234", "N": "0.0013 0.0022 0.2218; 0.1668 0.2521 0.2221; 0.0033 0.1667 0.4730; 0.1656 0.4193 0.4698; 0.0024 0.0037 0.7250; 0.1682 0.2532 0.7248; 0.0019 0.1676 0.9738; 0.1664 0.4182 0.9772; 0.9981 0.5003 0.2229; 0.1645 0.7491 0.2221; 0.9968 0.6642 0.4743; 0.1548 0.9098 0.4723; 0.9999 0.4989 0.7242; 0.1624 0.7509 0.7252; 0.9975 0.6654 0.9727; 0.1652 0.9158 0.9745; 0.3315 0.0010 0.2179; 0.5001 0.2483 0.2215; 0.3333 0.1780 0.4717; 0.4998 0.4179 0.4700; 0.3291 0.0010 0.7281; 0.5005 0.2355 0.7245; 0.3326 0.1673 0.9755; 0.4986 0.4167 0.9764; 0.3340 0.5016 0.2239; 0.4891 0.7575 0.2233; 0.3328 0.6689 0.4726; 0.5116 0.9111 0.4750; 0.3187 0.5085 0.7232; 0.4843 0.7574 0.7256; 0.3325 0.6676 0.9750; 0.5008 0.9180 0.9708; 0.6672 0.9995 0.2215; 0.8358 0.2472 0.2241; 0.6673 0.1660 0.4708; 0.8355 0.4138 0.4739; 0.6684 0.0001 0.7250; 0.8362 0.2458 0.7227; 0.6685 0.1669 0.9757; 0.8354 0.4144 0.9730; 0.6685 0.4874 0.2230; 0.8444 0.7573 0.2236; 0.6681 0.6648 0.4698; 0.8339 0.9174 0.4741; 0.6773 0.4904 0.7239; 0.8469 0.7585 0.7234; 0.6668 0.6662 0.9777; 0.8339 0.9174 0.9725"}}, "run_times": ["one route's r²SCAN+rVV10 relaxations and elastic bands in our DFT code, with starts and steps from PET-MAD (95 atoms): 533 s on 8 vCPUs (AMD EPYC 9755).", "a search for paths with PET-MAD, and its r²SCAN+rVV10 saddles in our DFT code, 2 runs (95 atoms): 2,963 to 7,208 s each on 16 vCPUs (AMD EPYC 9755).", "r²SCAN+rVV10 single points in our DFT code, with a search for lower electronic states and Bader charges (95 atoms): 378 s on 8 vCPUs (AMD EPYC 9755).", "the phases, bands and saddle relaxed again in r²SCAN, in our DFT code, with steps from PET-MAD (95 atoms): 742 s on 8 vCPUs (AMD EPYC 9755).", "r²SCAN single points in our DFT code, with a search for lower electronic states (95 atoms): 196 s on 8 vCPUs (AMD EPYC 9755).", "the phases, bands and saddle relaxed again in PBEsol, in our DFT code, with steps from PET-MAD (95 atoms): 307 s on 8 vCPUs (AMD EPYC 9755).", "PBEsol single points in our DFT code, with a search for lower electronic states (95 atoms): 42 s on 8 vCPUs (AMD EPYC 9755).", "the phases, bands and saddle relaxed again in LDA, in our DFT code, with steps from PET-MAD (95 atoms): 238 s on 8 vCPUs (AMD EPYC 9755).", "LDA single points in our DFT code, with a search for lower electronic states (95 atoms): 42 s on 8 vCPUs (AMD EPYC 9755).", "HSE06 single points in our DFT code, with a search for lower electronic states (95 atoms): 23 s on one H100.", "r²SCAN+rVV10 single points in our DFT code, with a search for lower electronic states and Berry phases (95 atoms): 450 s on 8 vCPUs (Intel Xeon 6975P-C).", "r²SCAN single points in our DFT code, with a search for lower electronic states and Berry phases (95 atoms): 663 s on 8 vCPUs (AMD EPYC 9755).", "PBEsol single points in our DFT code, with a search for lower electronic states and Berry phases (95 atoms): 131 s on 8 vCPUs (AMD EPYC 9755).", "LDA single points in our DFT code, with a search for lower electronic states and Berry phases (95 atoms): 89 s on 8 vCPUs (AMD EPYC 9755)."]}